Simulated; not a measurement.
{"formula": "Sc3Co2ZnIn3", "space_group": "P-6", "property": "a calculation that gave no result", "of": {"calculation": "magnetocrystalline anisotropy", "settings": {"functional": "r2SCAN", "self-consistent": false}}, "method": {"name": "magnetocrystalline anisotropy, for the crystal as relaxed in r²SCAN", "program": "dft"}, "notes": ["The remaining notes are on the crystal's structure and ground state.", "r²SCAN puts the magnetic metals Cr, Fe and Co too low in energy beside many of their compounds, so one that has been made can seem unstable, most of all where that element is among its competing phases.", "r²SCAN can give a metal moments that are too large, or that the real one lacks, and can choose the wrong order."], "caution": "The crystal's structure or ground state is in some doubt; see the notes after the results.", "structure": {"cell": {"a": 7.516, "c": 3.359}, "sites": [["Sc", "3j", 0.0341, 0.4098, 0], ["Co", "1a", 0, 0, 0], ["Co", "1d", "1/3", "2/3", 0.5], ["Zn", "1f", "2/3", "1/3", 0.5], ["In", "3k", 0.2753, 0.2654, 0.5]], "relaxed_in": "r²SCAN", "starting_structure": "a calculated one, made by putting other elements into a structure from the Materials Project or the Crystallography Open Database and relaxing it with the learned potential PET-OMat"}, "ground_state": {"method": "r²SCAN", "program": "dft", "energy_above_hull_meV_per_atom": 37, "magnetic_order": "ferrimagnetic", "kind_of_order_is_decided_in_this_method": false}, "notes_on_the_results": {"notes": ["The anisotropy is not settled, since the spins' response to spin–orbit coupling comes out unstable. An unstable response may be the method's fault, or the calculated collinear order may be no minimum.", "The remaining notes are on the crystal's structure and ground state.", "The magnetic order is undecided, since the lowest states are too close to rank with confidence."]}, "run_times": {"this_calculation": ["r²SCAN single point with force-theorem magnetic anisotropy, stopped by an error, 3 runs (9 atoms, 275 k-points, spin-polarised): 29 to 66 s each on 16 vCPUs (AMD EPYC), summing to 2.2 min."]}}